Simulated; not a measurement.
{"formula": "TaSb2", "space_group": "I4/mcm", "property": "orbital make-up of the electronic states", "method": {"name": "r²SCAN, with Löwdin's projections of the states", "program": "our DFT code", "known_error": "In our tests on 61 crystals, our DFT code and VASP agreed within 0.05 eV on a centre and 1 point on a share nine times in ten, but another choice of orbitals often changes a share by 10 to 60% of itself, and typically moves a centre by 0.1 eV, or by 0.3 for an early metal's d and 0.7 for a metal's p."}, "notes": ["Our DFT code projects the states on free atoms' orbitals, made orthogonal by Löwdin's method, and our own script averages over energy, so counts and shares are approximate.", "A shell's centre is the mean energy of the middle 80% of its filled states, over all its element's atoms, and its marks are the means around their 10% and 90% points. Its count includes its share of the bonds, so a formally empty shell has one too.", "Energies are from the Fermi level, and states are counted down to −17 eV. A shell may have gaps between its marks, so its centre is a mean and needn't be a level. Weight in a distant band can pull a mark far out, and the centre too.", "Densities of states are of both spins, and are converged to about 5%, except beside narrow peaks and in dips. Those at the Fermi level are averaged over about 0.1 eV, so beside a steep edge they take in its tail.", "The rest of the states lies in shells that aren't named, such as most elements' outer s, or in no orbital, as between the atoms. Most metals' empty p shells aren't projected on, so their neighbours' counts and shares take in part of that weight.", "These states are calculated without spin–orbit coupling, which would split Sb 5p and Ta 5d."], "structure": {"cell": {"a": 6.731, "c": 5.844}, "sites": [["Ta", "4a", 0, 0, 0.25], ["Sb", "8h", 0.1515, 0.6515, 0]], "relaxed_in": "r²SCAN", "starting_structure": "a calculated one from the Alexandria database"}, "values": {"filled_shells": {"Ta 5d": {"electrons_per_atom": 4.2, "centre_eV": -2.83, "lower_mark_eV": -7.1, "upper_mark_eV": -0.6}, "Sb 5s": {"electrons_per_atom": 1.6, "centre_eV": -10.02, "lower_mark_eV": -12.3, "upper_mark_eV": -5.6}, "Sb 5p": {"electrons_per_atom": 3.3, "centre_eV": -3.84, "lower_mark_eV": -7.9, "upper_mark_eV": -1.4}}, "states_at_the_fermi_level_per_eV_per_atom": 0.59, "mean_states_per_eV_per_atom_in_ranges_from_the_fermi_level": {"−1.5 to 0 eV": 0.37, "−0.3 to 0 eV": 0.57, "0 to 0.3 eV": 0.5, "0 to 1.5 eV": 0.59}, "shares_at_the_fermi_level_percent": {"Ta 5d": 57, "Sb 5p": 26, "Sb 5s": 5, "the rest": 11}, "states_at_the_fermi_level_per_eV_per_atom_of_its_element": {"Ta 5d": 1.01, "Sb 5s": 0.044, "Sb 5p": 0.23}}, "ground_state": {"method": "r²SCAN", "program": "our DFT code", "energy_above_hull_meV_per_atom": 115, "magnetic_order": "none"}, "notes_on_the_results": {"notes": ["Within 1.5 eV of the Fermi level the density of states, per eV and atom and averaged over about 0.1 eV, is highest (0.82) at the upper end of that range. Within 1.5 eV of the Fermi level it is lowest (0.14) at −0.85 eV.", "The remaining notes are on the crystal's structure and ground state.", "The crystal lies 115 meV per atom above another structure of this formula, one from the Materials Project in space group C2/m."]}, "run_times": {"this_property": ["Our DFT code, r²SCAN single point with density of states (6 atoms, 8×8×8 k-mesh, 15×15×15 k-mesh for the density of states): 25 s on 16 vCPUs (Intel Xeon)."]}}